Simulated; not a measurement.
{"formula": "KNa3Zr2Se6", "space_group": "C2/m", "property": "Bader charges", "method": {"name": "r²SCAN+rVV10, with Bader's analysis of the density", "program": "our DFT code", "known_error": "In our tests on over 100 crystals, our DFT code's and VASP's mean charges of an element differed by 0.01 e in the median, and by about 0.3 e at most, in perchlorates, where our DFT code's match a calculation with all the electrons."}, "notes": ["Sites are numbered by element in the order of the structure's list, and are given only where an element's atoms differ by 0.05 e or more.", "A Bader charge is not an oxidation state: in a salt it's usually smaller, and in an alloy it also counts how the atoms share the space.", "Our own script averages the atoms' charges, and gives any maximum of the density on a bond between two like atoms of a non-metal or metalloid to those atoms.", "The remaining notes are on the crystal's structure and ground state.", "The gap in r²SCAN+rVV10 is typically 20 to 30% too narrow, by our tests."], "values": {"mean_charges_e": {"K": 0.76, "Na": 0.86, "Zr": 2.09, "Se": -1.25}, "charges_of_unlike_sites_e": {"Se1": -1.29, "Se2": -1.23}, "mean_basin_volumes_Å3": {"K": 18.5, "Na": 9.7, "Zr": 13.8, "Se": 37.1}}, "structure": {"cell": {"a": 7.088, "b": 12.332, "c": 7.242, "beta": 109.92}, "sites": [["K", "2a", 0, 0, 0], ["Na", "2d", 0, 0.5, 0.5], ["Na", "4h", 0, 0.1515, 0.5], ["Zr", "4g", 0, 0.33, 0], ["Se", "4i", 0.2988, 0, 0.772], ["Se", "8j", 0.2321, 0.3111, 0.7696]], "relaxed_in": "r²SCAN+rVV10", "starting_structure": "a calculated one, made by putting other elements into a structure from the Materials Project or the Crystallography Open Database and relaxing it with the learned potential PET-OMat"}, "ground_state": {"method": "r²SCAN+rVV10", "program": "our DFT code", "energy_above_hull_meV_per_atom": 26, "magnetic_order": "none"}, "run_times": {"this_property": ["Our DFT code, r²SCAN+rVV10 single point with Bader charges (12 atoms, 135 k-points): 15 s on 16 vCPUs (Intel Xeon)."]}}